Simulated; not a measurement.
{"step": "H in the O vacancy + H on a nearby anion → the vacancy + H₂, in a cell of charge +2", "site": "a vacancy of O", "place": "0.7 Å into the amorphous InGa₃Zn₂O₈ from interface 1, amorphous InGa₃Zn₂O₈ under amorphous HfO₂", "stack": "amorphous HfO₂ on amorphous InGa₃Zn₂O₈", "series": ["the reactions of one O vacancy (at O257, a vacancy of O) in a stack of amorphous HfO₂ on amorphous InGa₃Zn₂O₈, by the reagent", "the step H in the O vacancy + H on a nearby anion → the vacancy + H₂, in a cell of charge +2, at the O vacancy of amorphous InGa₃Zn₂O₈ in a stack of amorphous HfO₂ on amorphous InGa₃Zn₂O₈, by its depth at interface 1, amorphous InGa₃Zn₂O₈ under amorphous HfO₂", "H in the O vacancy + H on a nearby anion → the vacancy + H₂, in a cell of charge +2, at the vacancy that O257 leaves in a stack of amorphous HfO₂ on amorphous InGa₃Zn₂O₈, and in stacks made from the same glass, by the channel's share of In among In and Ga"], "model": "The clean cell has 260 atoms and is 11.0 × 11.0 Å in the plane. It repeats 14 Å of amorphous InGa₃Zn₂O₈ and 12 Å of amorphous HfO₂, with no vacuum. The periodic stack has 14 Å of amorphous InGa₃Zn₂O₈ and 12 Å of amorphous HfO₂, with two abrupt interfaces and no hydrogen. Both glasses were melted and quenched together, with walls to keep their cations from mixing, on the learned potential NEP89, and then annealed on the learned potential PET-MAD, while a restraint kept the layers from polarising along the normal. This one was chosen from 8 that r²SCAN relaxed, by their energies, gaps, built-in fields and odd coordinations. It was quenched as InGaZnO₄, and Ga then replaced half of the In, evenly in depth and on the sites with fewer neighbours. r²SCAN aged it by keeping whichever of 601 local disturbances lowered it, and relaxed its atoms and its period at a fixed area. The glass rearranged on that replacement, with atoms moving by up to 2.3 Å, so a site may have other neighbours than in the InGaZnO₄ stack. It is one model of many possible local structures.", "method": "Plane-wave PAW DFT in our DFT code, with waves that fade out about a cutoff of 510 eV and end at 561, the one k-point (¼, ¼, ¼) and 0.01 eV of Gaussian smearing. A model of springs sketched routes for this step, with its possible partners and the sides from which they meet. A learned potential followed those, and proposed 4 routes. The meta-GGA r²SCAN took a single point at each one's top, and relaxed the ends of each, with all atoms free in a fixed lattice. It ran a climbing-image nudged elastic band of five inner images on 1 of them. The screened hybrid HSE06 then relaxed that route's ends and band again. The values in the double range-separated hybrid HISS are single points on HSE06's structures. A charge's periodic images are removed by this study's own solution of Komsa and Pasquarello's model for layered dielectrics. A band edge is the bulk's in the same functional, lined up by the potential in its layer. Every functional's start, top and end were solved with a search for lower electronic states. This is one step at one site of one model, and another mechanism can be lower. The energies have no vibrations, tunnelling or temperature.", "known_errors": "Against 10 measured activation energies of H₂'s reaction with dangling bonds and of the H's loss, with zero-point terms, HSE06 was 0.35 eV off on average (16% of their size). That missed our marks, but beat predicting no change between like cases. The others' mean misses were: HISS 0.36 eV (17%), r²SCAN 0.39 eV (18%). At the Si and Ge of a channel, its barriers counted from H₂ in the gas were on average 0.33 eV too low (21%), and its energies to free an H atom 0.48 eV too high (18%). Some of the measured barriers count from H₂ dissolved in the oxide, which could move that first error by 0.1 eV (6%) either way. Those are all in Si, SiGe, SiC or SiO₂, and no other material's, passivant's or step's energy was checked. In 162 cases drawn at random, a wider search from another seed found a top over 0.1 eV lower in r²SCAN for 11, by up to 1.05 eV (65% of its barrier). In 124 cases, VASP's r²SCAN barrier on the same structures differed by 0.01 eV on average (0.9%).", "notes": ["In HSE06 and r²SCAN the end's H₂ is stretched, so it is bound to the site and not free.", "In HSE06 and r²SCAN the end lies under 0.03 eV below the top, and so is hardly a minimum.", "In r²SCAN another route's start, with the reactants placed otherwise, lies 0.24 eV under this one's, so the barrier from there is that much higher."], "conventions": "The reaction energy is the end's less the start's. Each is this route's own local minimum, with the reactants or the products side by side, and their lowest form can lie well under it. Atoms keep their numbers in the clean stack, but for added ones and the site's own H, which follow those, and z runs across the layers. Each near atom is given in one periodic image, so a bond may cross the cell's edge. An IAO charge is an atom's charge in our DFT code's intrinsic atomic orbitals. This thin cell's gap is wider than the bulk's, so it can hold a carrier on atoms that it would leave in a thick layer.", "bonds_in_HSE06": {"broken": ["O117–H262"], "formed": ["Zn51–O95", "H261–H262"]}, "barrier_eV": {"HSE06": 1.12, "HISS": 1.27, "r²SCAN": 1.03}, "reverse_barrier_eV": {"HSE06": 0.02, "HISS": 0.03, "r²SCAN": 0.01}, "reaction_energy_eV": {"HSE06": 1.1, "HISS": 1.24, "r²SCAN": 1.02}, "agreement_of_the_functionals": {"spread_of_the_barrier": "0.24 eV, or 21% of HSE06's barrier", "all_give_the_reaction_energy_one_sign": true}, "paths": {"HSE06": {"distance_along_it_angstrom": [0.0, 0.47, 0.84, 1.29, 1.72, 2.12, 2.63], "uncorrected_energy_eV": [0.0, 0.02, 0.09, 0.24, 0.69, 1.06, 1.04], "lengths_angstrom": {"Ga11–H261": [2.42, 2.4, 2.43, 2.58, 2.71, 2.7, 2.71], "Zn51–O95": [2.54, 2.54, 2.55, 2.46, 2.32, 2.24, 2.15], "Zn51–H261": [1.58, 1.57, 1.56, 1.55, 1.61, 1.75, 1.89], "O117–H262": [0.96, 0.97, 0.97, 0.99, 1.12, 1.61, 2.05], "Hf174–H261": [2.92, 3.02, 3.17, 3.35, 3.35, 3.34, 3.49], "H261–H262": [2.34, 1.97, 1.75, 1.49, 1.12, 0.82, 0.78]}}, "r²SCAN": {"distance_along_it_angstrom": [0.0, 0.13, 1.07, 1.43, 1.87, 2.33, 2.81], "uncorrected_energy_eV": [0.0, 0.0, 0.11, 0.24, 0.62, 0.98, 0.96], "lengths_angstrom": {"Ga11–H261": [2.44, 2.44, 2.46, 2.58, 2.73, 2.7, 2.71], "Zn51–O95": [2.51, 2.51, 2.49, 2.43, 2.28, 2.19, 2.13], "Zn51–H261": [1.57, 1.57, 1.55, 1.55, 1.6, 1.75, 1.89], "O117–H262": [0.97, 0.97, 0.98, 0.99, 1.11, 1.66, 2.07], "Hf174–H261": [2.91, 2.9, 3.19, 3.33, 3.35, 3.35, 3.48], "H261–H262": [2.4, 2.4, 1.72, 1.5, 1.13, 0.82, 0.78]}}}, "hydrogen's_vibrations_in_r²SCAN": {"moving_atoms_with_all_others_held": ["H261", "H262"], "harmonic_modes_per_cm": {"start": [410, 498, 658, 878, 1696, 3624], "top": [159, 337, 697, 877, 1211, 3195], "end": [273, 497, 585, 692, 858, 3849]}, "note": "The top's unstable mode needs atoms that are held here, so it isn't among these, and the top's zero-point term keeps a mode too many.", "zero_point_energy_to_add_eV": {"barrier": {"H": -0.08, "D": -0.056}, "reverse_barrier": {"H": -0.017, "D": -0.012}, "reaction_energy": {"H": -0.063, "D": -0.044}}}, "rates": {"about": "Estimates as (kT/h) exp(−barrier/kT), with any zero-point term above, and with no entropy or tunnelling. They are for atoms that already lie as at that end, so the supply of a reactant isn't in them. A barrier under 0.15 eV has none, nor has a path with no top between its ends, or an end that is held or that lies over a dip. The isotope ratio is from the harmonic partition functions of the modes above. An error of 0.1 eV is a factor of 18 at 125 °C, and of 6 at 400 °C.", "forward at 125 °C": {"log10_per_second": {"HSE06": -0.2, "HISS": -2.1, "r²SCAN": 0.9}, "spread_in_decades": 3.0, "rate_over_that_with_D_for_every_moving_H": 1.7}, "forward at 400 °C": {"log10_per_second": {"HSE06": 5.4, "HISS": 4.2, "r²SCAN": 6.0}, "spread_in_decades": 1.8, "rate_over_that_with_D_for_every_moving_H": 1.3}}, "electrons_in_HSE06": {"gap of amorphous InGa₃Zn₂O₈, eV": 2.86, "start": {"iao_charges": {"H261": -0.46, "H262": 0.4, "Ga11": 1.03, "Zn51": 1.42, "Hf174": 1.57, "O117": -0.8}}, "top": {"iao_charges": {"H261": -0.17, "H262": 0.16, "Ga11": 1.04, "Zn51": 1.52, "Hf174": 1.56, "O117": -0.78}}, "end": {"iao_charges": {"H261": -0.02, "H262": 0.05, "Ga11": 1.04, "Zn51": 1.53, "Hf174": 1.55, "O117": -0.77}}}, "ends_in_HSE06": {"start": [{"atom": "H261", "bonds_angstrom": {"Zn51": 1.583}}, {"atom": "H262", "bonds_angstrom": {"O117": 0.963}}, {"atom": "Ga11", "bonds_angstrom": {"O191": 1.772, "O78": 1.786, "O130": 1.849, "O195": 1.976}, "bond_angles_degrees": [89.0, 99.5, 104.7, 107.1, 121.0, 126.9]}, {"atom": "Zn51", "bonds_angstrom": {"H261": 1.583, "O209": 2.028, "O114": 2.068, "O196": 2.181}, "bond_angles_degrees": [80.1, 81.1, 86.8, 108.5, 135.2, 142.3]}, {"atom": "Hf174", "bonds_angstrom": {"O201": 1.935, "O210": 1.993, "O130": 1.994, "O89": 2.098, "O117": 2.224}}, {"atom": "O117", "bonds_angstrom": {"H262": 0.963, "Hf178": 2.155, "Hf174": 2.224}, "bond_angles_degrees": [108.8, 112.2, 131.8]}], "end": [{"atom": "H261", "bonds_angstrom": {"H262": 0.779, "Zn51": 1.892}, "bond_angles_degrees": [81.6]}, {"atom": "H262", "bonds_angstrom": {"H261": 0.779}}, {"atom": "Ga11", "bonds_angstrom": {"O191": 1.777, "O78": 1.796, "O130": 1.841, "O195": 1.905}, "bond_angles_degrees": [91.6, 104.8, 105.4, 113.3, 117.2, 120.9]}, {"atom": "Zn51", "bonds_angstrom": {"H261": 1.892, "O209": 2.024, "O114": 2.024, "O196": 2.067, "O95": 2.154}}, {"atom": "Hf174", "bonds_angstrom": {"O201": 1.939, "O130": 2.005, "O117": 2.011, "O210": 2.013, "O89": 2.232}}, {"atom": "O117", "bonds_angstrom": {"Hf178": 1.944, "Hf174": 2.011}, "bond_angles_degrees": [135.9]}]}, "near_atoms_in_HSE06_angstrom": {"start": {"H262": [0.23, 0.58, 0.9], "H261": [-0.96, -0.63, -0.72], "O117": [0.22, 0.16, 1.77], "Zn51": [0.19, -1.08, -1.71], "O114": [1.43, -2.41, -0.72], "Hf174": [-1.78, -0.77, 2.08], "O130": [-2.54, 0.79, 1.09], "O113": [2.85, -0.25, 0.47], "O191": [-1.6, 2.09, -1.29], "Hf178": [2.19, -0.41, 2.44], "Ga11": [-2.82, 0.92, -0.73], "O210": [-1.13, -2.6, 1.61], "O227": [1.33, 2.31, -2.03], "O196": [1.98, -0.35, -2.72], "O137": [1.74, -2.38, 2.06], "O95": [-0.81, 0.09, -3.73], "Zn41": [-1.09, 3.53, -0.02], "In26": [-0.49, 2.06, -3.02], "O78": [-3.51, -0.44, -1.66], "O85": [0.83, 3.69, 0.18], "In23": [3.34, -1.41, -1.22], "Zn57": [2.23, 3.07, 1.35], "O209": [0.37, -2.48, -3.16], "O201": [-1.45, -0.42, 3.95], "O88": [1.44, -0.04, 4.24], "Ga33": [1.45, -3.61, -2.21], "O89": [-3.7, -1.59, 2.26], "Hf143": [-3.64, 2.52, 1.58], "In34": [0.89, -0.93, -4.57], "O195": [-4.47, 1.94, -0.36], "Ga2": [-5.2, 0.13, -2.23]}, "top, those over 0.1 Å from the start": {"H262": [0.0, 0.0, 0.0], "H261": [-0.28, 0.2, -0.75], "O117": [0.12, -0.01, 1.61], "Zn51": [0.35, -0.97, -1.88], "O114": [1.32, -2.34, -0.75], "Hf178": [1.93, -0.37, 2.27], "O196": [2.09, -0.36, -2.81], "O95": [-0.73, 0.04, -3.57], "O78": [-3.36, -0.46, -1.62], "Ga2": [-5.12, 0.09, -2.11]}, "end, those over 0.1 Å from the start": {"H262": [0.13, -0.01, -0.27], "H261": [-0.2, 0.44, -0.81], "O117": [0.13, 0.05, 1.77], "Zn51": [0.33, -0.97, -1.95], "O114": [1.28, -2.32, -0.76], "Hf174": [-1.7, -0.7, 2.12], "O191": [-1.52, 2.03, -1.27], "Hf178": [1.95, -0.37, 2.32], "O196": [2.1, -0.37, -2.83], "O95": [-0.72, 0.03, -3.54], "O78": [-3.34, -0.48, -1.62], "O209": [0.4, -2.52, -3.25], "Ga2": [-5.11, 0.08, -2.08]}}, "other_routes_in_r²SCAN": ["Its end relaxed to quite another structure."], "run_times": ["r²SCAN relaxation in our DFT code (260 atoms): 227 s on 16 vCPUs (AMD EPYC).", "r²SCAN single point with a search for lower states in our DFT code, 4 runs (260 to 261 atoms): 201 to 304 s each on 32 vCPUs (AMD EPYC).", "sketches of the reaction's routes from a model of springs: 6 s on 2 vCPUs (AMD EPYC).", "searches for saddles and their ends with a learned potential, and not DFT (261 atoms): 78 s on one shared H100.", "r²SCAN single point in our DFT code, 4 runs (261 atoms): 94 to 138 s each on 16 vCPUs (AMD EPYC).", "r²SCAN relaxation of a reaction's end in our DFT code, 8 runs (261 atoms): 267 to 1,229 s each on 16 vCPUs (AMD EPYC, Intel Xeon).", "r²SCAN elastic band in our DFT code (261 atoms): 1,041 s on 32 vCPUs (AMD EPYC).", "HSE06 relaxation in our DFT code (260 atoms): 405 s on 32 vCPUs (AMD EPYC).", "HSE06 single point with a search for lower states in our DFT code (260 atoms): 1,134 s on 32 vCPUs (AMD EPYC).", "HSE06 relaxation of a reaction's end in our DFT code, 2 runs (261 atoms): 24 to 27 s each on one H100.", "HSE06 elastic band in our DFT code (261 atoms): 141 s on one H200.", "HSE06 single point with a search for lower states in our DFT code (261 atoms): 61 s on one H100.", "HSE06 single point with a search for lower states in our DFT code, 2 runs (261 atoms): 62 to 69 s each on one H200.", "HISS single point with a search for lower states in our DFT code, 2 runs (261 atoms): 83 to 90 s each on one H200.", "HISS single point with a search for lower states in our DFT code (260 atoms): 1,857 s on 32 vCPUs (Intel Xeon).", "HISS single point with a search for lower states in our DFT code (261 atoms): 83 s on one H100.", "r²SCAN displacements of hydrogen in our DFT code, 3 runs (261 atoms): 612 to 1,507 s each on 16 vCPUs (AMD EPYC, Intel Xeon)."]}